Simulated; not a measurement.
{"formula": "La2Ir4Ga3Sb", "space_group": "P-4m2", "property": "Mössbauer parameters", "of": {"nucleus": "193Ir"}, "method": {"name": "r²SCAN", "program": "dft", "known_error": "These runs use's own PAW data, which differ from the ground state's."}, "notes": ["Spin–orbit coupling is left out, which can move the gradients at and beside Ir and Sb. In our tests it moved some heavy elements' by next to nothing, and Bi's in Bi₂Se₃ by over half."], "values": {"sites": {"Ir1": {"isomer_shift_mm_per_s": 0.0, "quadrupole_splitting_mm_per_s": 4.38, "Vzz_1e21_V_per_m2": 28.4, "asymmetry": 0, "Vzz_axis": "along c"}, "Ir2": {"isomer_shift_mm_per_s": -0.02, "quadrupole_splitting_mm_per_s": 4.39, "Vzz_1e21_V_per_m2": 28.5, "asymmetry": 0, "Vzz_axis": "along c"}, "Ir3": {"isomer_shift_mm_per_s": 0.64, "quadrupole_splitting_mm_per_s": 2.61, "Vzz_1e21_V_per_m2": 16.7, "asymmetry": 0.27, "Vzz_axis": "at right angles to c"}}, "mean_isomer_shift_mm_per_s": 0.31}, "structure": {"cell": {"a": 4.407, "c": 10.12}, "sites": [["La", "2g", 0, 0.5, 0.2352], ["Ir", "1a", 0, 0, 0], ["Ir", "1b", 0.5, 0.5, 0], ["Ir", "2g", 0, 0.5, 0.6338], ["Ga", "1c", 0.5, 0.5, 0.5], ["Ga", "2g", 0, 0.5, 0.8786], ["Sb", "1d", 0, 0, 0.5]], "relaxed_in": "r²SCAN", "starting_structure": "a calculated one from the Alexandria database"}, "ground_state": {"method": "r²SCAN", "program": "dft", "energy_above_hull_meV_per_atom": 44, "magnetic_order": "none"}, "notes_on_the_results": {"notes": ["The parameters are for atoms at rest. Velocities are for the γ ray of 73 keV. The splitting has the sign of eQVzz, for the ground level's tabulated quadrupole moment Q of +751 mb (Stone, IAEA, INDC(NDS)-0833, 2021). A site's number counts its element's sites in the structure's order.", "By Löwdin's projections in the DFT code, Ir1's d orbitals hold 8.12 electrons, and dxy + dx²−y² − (dxz + dyz)/2 − dz² is −0.23, with z along the axis of Vzz; Ir2's d orbitals hold 8.11 electrons, and dxy + dx²−y² − (dxz + dyz)/2 − dz² is −0.22, with z along the axis of Vzz; Ir3's d orbitals hold 8.21 electrons, and dxy + dx²−y² − (dxz + dyz)/2 − dz² is +0.01, with z along the axis of Vzz. These counts move charge from anions to cations, so they compare only between sites with like neighbours, and to about 0.03 electron. A positive imbalance makes Vzz more positive, but uneven p orbitals, which aren't counted, often outweigh it.", "The isomer shift is against Ir metal, from the density at the nucleus by a straight line that is fitted to the measured shifts of 7 sites. So few sites make the known error itself unsure, and five of them are complex ions, which we calculated in salts of our own choice."]}, "run_times": {"this_property": ["r²SCAN single point with electric field gradients (10 atoms, 2,028 k-points): 4.4 min on 4 vCPUs (Intel Xeon).", "r²SCAN single point with electric field gradients on a coarser k-mesh as a check (10 atoms, 968 k-points): 1.9 min on 4 vCPUs (Intel Xeon).", "r²SCAN single point (10 atoms, 432 k-points): 50 s on 4 vCPUs (AMD EPYC).", "Together these used 28 vCPU-minutes."]}}